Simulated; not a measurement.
{"formula": "Al2(SO4)(OH)3Cl·6H2O", "space_group": "C2/c", "property": "Seebeck coefficient against doping and temperature", "of": {"carriers": "holes"}, "method": {"name": "Boltzmann equation at a constant relaxation time, on HSE06's bands with spin–orbit coupling, as our own script fitted them to its levels and r²SCAN's", "program": "The DFT code and BoltzTraP2 26.3.1", "known_error": "In our only tests with gaps over 1 eV in r²SCAN, on three oxides and TiCoSb, whose gaps reach 2.2 eV, it fell short of all 14 measured coefficients, typically by a third."}, "notes": ["BoltzTraP2 interpolated the bands from 86 k-points that symmetry leaves distinct, and misses further points near the edges by about 2 meV.", "Each mass is that of one parabolic band with as many holes and the same conductivity or Seebeck coefficient.", "The values without an axis are for grains of all orientations side by side. In so low a symmetry the axes are the conductivity's principal ones, which are found anew at each doping and temperature.", "While one sign of carrier conducts, the coefficient depends on how the relaxation time changes with energy, and not on its length. The second set of values has scattering in proportion to the density of states, which in doped crystals missed measurements by more, nearly always falling short, and sometimes had the wrong sign.", "Doping only moves the Fermi level in the static crystal's bands, which is crude at 10²¹ per cm³. Phonon drag and polarons are left out, and whether the crystal can be so doped or so heated isn't calculated.", "The remaining notes are on the crystal's structure and ground state.", "The gap in r²SCAN+rVV10 is typically 20 to 30% too narrow, by our tests."], "caution": "Some of these results are doubtful; see the notes after them.", "structure": {"cell": {"a": 11.848, "b": 15.985, "c": 7.348, "beta": 125.54}, "sites": [["Al", "8f", 0.1809, 0.1712, 0.3979], ["H", "4e", 0, 0.0706, 0.25], ["H", "8f", 0.0716, 0.2987, 0.4485], ["H", "8f", 0.109, 0.1534, 0.0022], ["H", "8f", 0.1149, 0.2505, 0.0426], ["H", "8f", 0.1485, 0.1034, 0.6905], ["H", "8f", 0.1912, 0.3709, 0.1854], ["H", "8f", 0.2045, 0.435, 0.7093], ["H", "8f", 0.2055, 0.4726, 0.5112], ["S", "4e", 0, 0.6021, 0.25], ["Cl", "4e", 0, 0.9315, 0.25], ["O", "4e", 0, 0.1316, 0.25], ["O", "8f", 0.0349, 0.3449, 0.9424], ["O", "8f", 0.1208, 0.4507, 0.8172], ["O", "8f", 0.1426, 0.28, 0.432], ["O", "8f", 0.1573, 0.1971, 0.1182], ["O", "8f", 0.218, 0.1239, 0.6693], ["O", "8f", 0.252, 0.4318, 0.6342]], "relaxed_in": "r²SCAN+rVV10", "starting_structure": "a calculated one from the Materials Project"}, "values": {"net_doping_per_cm3": [1e+18, 1e+19, 1e+20, 1e+21], "seebeck_coefficient_microvolt_per_K": {"300 K": [668, 470, 274, 97], "600 K": [761, 563, 365, 173], "900 K": [816, 618, 420, 225]}, "seebeck_coefficient_with_scattering_by_density_of_states_microvolt_per_K": {"300 K": [610, 412, 214, 25], "600 K": [705, 506, 308, 111], "900 K": [762, 563, 365, 168]}, "seebeck_coefficient_by_axis_microvolt_per_K": {"best conducting": {"300 K": [666, 469, 275, 111], "600 K": [766, 567, 370, 175], "900 K": [814, 616, 418, 221]}, "second": {"300 K": [680, 481, 282, 79], "600 K": [755, 557, 359, 167], "900 K": [813, 614, 416, 222]}, "third": {"300 K": [650, 452, 256, 86], "600 K": [759, 561, 364, 176], "900 K": [834, 636, 438, 248]}}, "conductivity_over_relaxation_time_1e18_per_ohm_m_s": {"300 K": [0.0034, 0.034, 0.32, 2.0], "600 K": [0.0013, 0.013, 0.13, 1.0], "900 K": [0.00074, 0.0074, 0.073, 0.65]}, "conductivity_over_relaxation_time_by_axis_1e18_per_ohm_m_s": {"best conducting": {"300 K": [0.0052, 0.051, 0.49, 3.2], "600 K": [0.0021, 0.021, 0.2, 1.7], "900 K": [0.0012, 0.012, 0.12, 1.0]}, "second": {"300 K": [0.0035, 0.035, 0.33, 2.0], "600 K": [0.0013, 0.013, 0.13, 1.0], "900 K": [0.00073, 0.0073, 0.072, 0.64]}, "third": {"300 K": [0.0016, 0.016, 0.14, 0.78], "600 K": [0.00055, 0.0055, 0.053, 0.42], "900 K": [0.00032, 0.0032, 0.032, 0.28]}}, "fermi_level_below_the_valence_band_top_eV": {"300 K": [-0.15, -0.09, -0.03, 0.04], "600 K": [-0.38, -0.26, -0.14, -0.01], "900 K": [-0.63, -0.45, -0.27, -0.09]}, "conductivity_mass_in_electron_masses": {"300 K": [8.3, 8.3, 8.8, 14], "600 K": [21, 22, 22, 27], "900 K": [38, 38, 39, 43]}, "seebeck_mass_in_electron_masses": {"300 K": [3.9, 3.9, 3.8, 3.5], "600 K": [4.0, 4.0, 4.0, 3.8], "900 K": [4.1, 4.1, 4.1, 4.0]}, "highest_power_factor_over_relaxation_time_1e10_W_per_m_K2_s": {"300 K": 2.9, "600 K": 3.2, "900 K": 3.3}, "doping_at_that_power_factor_per_cm3": {"300 K": 3e+20, "600 K": 8e+20, "900 K": 1e+21}, "seebeck_coefficient_at_that_power_factor_microvolt_per_K": {"300 K": 187, "600 K": 194, "900 K": 225}, "gap_of_these_bands_eV": 7.34}, "ground_state": {"method": "r²SCAN+rVV10", "program": "dft", "energy_above_hull_meV_per_atom": 0, "magnetic_order": "none"}, "notes_on_the_results": {"notes": ["The holes are so heavy that they may hop rather than move in bands, which the calculation assumes.", "The bands are r²SCAN's, corrected by a fit to HSE06's own levels at 48 k-points. Near the edges the fit misses a point that is left out of it by about 12 meV, on average.", "The bands have a gap of 7.34 eV, against a gap of 6.30 eV in r²SCAN with spin–orbit coupling.", "Within 0.3 eV of their top, the valence bands have maxima at Γ (one valley), at the zone-boundary point k = (0, 1, 0) (one valley, 0.08 eV lower), at Γ (one valley, 0.14 eV lower), at a point near k = (0.45, 0.02, −0.37) (one valley, 0.15 eV lower) and further off at other points. Here k is in the reciprocal axes of the conventional cell. Near the valence band's top the fit misses one of HSE06's own levels by 37 meV, so a valley there may be only the fit's, and the holes' masses and coefficients may be well off. Valleys with a barrier of under 15 meV between them count as one.", "The highest power factor is sought among the dopings of 10¹⁷ to 10²¹ per cm³ that give the coefficient the carriers' own sign, and leave the Fermi level within 0.5 eV of the gap. At 900 K it is still rising at one of those limits."]}, "run_times": {"this_property": ["r²SCAN single point, 2 runs (64 atoms): 10 s (3×3×3 k-mesh) and 28 s (75 k-points) on 16 vCPUs (AMD EPYC).", "r²SCAN single point with band energies, 2 runs (64 atoms, 3×3×3 k-mesh): 10 s (bands at 5 k-points) and 21 s (bands at 34 k-points) on 16 vCPUs (AMD EPYC).", "r²SCAN+SOC single point with band energies, 5 runs (64 atoms, 3×3×3 k-mesh): from 26 s (bands at 18 k-points) to 95 s (bands at 37 k-points) on 16 vCPUs, summing to 5.2 min.", "Gaussian-process model of a hybrid's correction to the bands, 4 runs: 1 to 2 s each on 4 vCPUs (AMD EPYC), summing to 7 s.", "HSE06+SOC single point with band energies, 7 runs (64 atoms, 12 k-points, bands at 6 k-points, light settings): 2.3 to 3.4 min each on 32 vCPUs (Intel Xeon), summing to 20 min.", "BoltzTraP2, band interpolation and Boltzmann transport (64 atoms, 22 bands, 86 irreducible k-points): 5 s on 4 vCPUs (AMD EPYC).", "BoltzTraP2, band interpolation and search for valleys (64 atoms, 22 bands, 86 irreducible k-points): 3 s on 4 vCPUs (AMD EPYC).", "Together these used 12 vCPU-hours."]}}